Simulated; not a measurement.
{"formula": "La4Ni2Pd", "space_group": "Cc", "property": "electric field gradients and quadrupole couplings", "method": {"name": "r²SCAN", "program": "our DFT code", "known_error": "In our tests on 74 crystals, 83 quadrupole couplings of various elements lay typically 10% from the measured ones, and within 25% four times in five, though small ones can be far off."}, "notes": ["The gradients are for atoms at rest. Vzz is the tensor's principal value of largest size. A coupling is the size of eQVzz/h, for the isotope's tabulated quadrupole moment Q (Stone, IAEA, INDC(NDS)-0833, 2021). A site's number counts its element's sites in the structure's order.", "The gradient at Pd is what is left of large parts that cancel. In our repeats of gradients over 0.3 × 10²¹ V/m² that passed our other checks, our DFT code's and VASP's sizes differed by over a quarter at 3 of 36 sites of Pd and 12 of 55 of Pt."], "caution": "Some of these results are doubtful; see the notes after them.", "structure": {"cell": {"a": 8.667, "b": 14.329, "c": 7.212, "beta": 126.78}, "sites": [["La", "4a", 0, 0.0253, 0], ["La", "4a", 0.0231, 0.4662, 0.8333], ["La", "4a", 0.086, 0.2698, 0.1881], ["La", "4a", 0.2359, 0.1893, 0.8078], ["Ni", "4a", 0.272, 0.0878, 0.4544], ["Ni", "4a", 0.359, 0.3466, 0.1264], ["Pd", "4a", 0.2711, 0.3705, 0.6772]], "relaxed_in": "r²SCAN", "starting_structure": "a calculated one from the Alexandria database"}, "values": {"sites": {"La1": {"Vzz_1e21_V_per_m2": -5.18, "asymmetry": 0.63, "Vzz_axis": "at 72° to its shortest bond (to Ni)", "isotope": "139La", "quadrupole_coupling_size_MHz": 25.8, "highest_NQR_line_MHz": 5.3}, "La2": {"Vzz_1e21_V_per_m2": -7.44, "asymmetry": 0.15, "Vzz_axis": "at 57° to its shortest bond (to Ni)", "isotope": "139La", "quadrupole_coupling_size_MHz": 37.1, "highest_NQR_line_MHz": 7.92}, "La3": {"Vzz_1e21_V_per_m2": -2.18, "asymmetry": 0.62, "Vzz_axis": "at 80° to its shortest bond (to Ni)", "isotope": "139La", "quadrupole_coupling_size_MHz": 10.8, "highest_NQR_line_MHz": 2.23}, "La4": {"Vzz_1e21_V_per_m2": -5.88, "asymmetry": 0.47, "Vzz_axis": "at 89° to its shortest bond (to Ni)", "isotope": "139La", "quadrupole_coupling_size_MHz": 29.3, "highest_NQR_line_MHz": 6.13}, "Ni1": {"Vzz_1e21_V_per_m2": 3.29, "asymmetry": 0.66, "isotope": "61Ni", "quadrupole_coupling_size_MHz": 12.9, "highest_NQR_line_MHz": 6.89}, "Ni2": {"Vzz_1e21_V_per_m2": -6.12, "asymmetry": 0.78, "isotope": "61Ni", "quadrupole_coupling_size_MHz": 24.0, "highest_NQR_line_MHz": 13.1}, "Pd": {"Vzz_1e21_V_per_m2": 12.6, "asymmetry": 0.22, "isotope": "105Pd", "quadrupole_coupling_size_MHz": 202, "highest_NQR_line_MHz": 59.9}}}, "ground_state": {"method": "r²SCAN", "program": "our DFT code", "energy_above_hull_meV_per_atom": 37, "magnetic_order": "none"}, "notes_on_the_results": {"notes": ["The gradient at Ni1 and Ni2 is less sure than the known error says. In our repeats of gradients over 0.3 × 10²¹ V/m² that passed our other checks, our DFT code's and VASP's sizes differed by over a quarter at 17 of 48 sites of Ni and 12 of 44 of Ir, against 4% of all others.", "At Ni1, Ni2 and Pd, a coarser mesh of k-points may change the gradient by up to a quarter, or by 0.04 × 10²¹ V/m² where it is small."]}, "run_times": {"this_property": ["Our DFT code, r²SCAN single point with electric field gradients, 2 runs (14 atoms): 30 s (288 k-points) and 57 s (576 k-points) on 16 vCPUs (AMD EPYC)."]}}